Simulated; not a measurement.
{"material": "Cu(001) on KCl(110) (rock salt structure)", "family": "metal films on oxides and halides", "design": {"metal": "Cu(001)", "substrate": "KCl(110)"}, "interface": "Cu(001) on KCl(110) (rock salt structure)", "metal_structure": "fcc", "model": "A clean film on a clean face, at 0 K. It is strained to a common cell with at least six of its atoms to a layer, and never to a smaller one or a multiple of that, even where the two lattices match, so it usually meets the face at many different sites. The work of adhesion is the work to part them, or twice the metal's surface energy if that is less. The contact angle follows from it by the Young–Dupré equation.", "method": "r²SCAN+rVV10 with PAW at 450 eV, in the DFT code. The learned potential PET-MAD searched for the face's reconstruction and the film's placing, and DFT relaxed the lowest that it found, with the ceramic's lower half held and the film's outer layers rigid. There is no dipole correction. Each material's crystal and surface energy, and an insulator's band edges, were calculated once beforehand, and aren't among this design's timed runs.", "check_against_measurements": {"summary": "The work of adhesion was compared with published wetting, mostly read at second hand (Harding 1970, Ogino 1973, Li 1992, Gladkikh 2015, and others). Nearly all is of liquid drops, whose works were divided by 0.78, the median ratio of the liquids' measured tensions to the calculated surface energies. On 46 pairs, changes were 0.73 J/m² off, against 0.84 for predicting none, but changes of substrate alone were no better than predicting none, and Fe, Co and Ni on silica came out about 1 J/m² too low. So the least change is supported only for a change of metal. A single contact angle, fitted to all pairs, does better, at 0.60. Pairs that reacted in the laboratory were left out, though some are allowed here, such as Ti on MgO. The angle was not scored, and the height and the barrier are unchecked. Three pairs that were found later, on Y₂O₃ and BaTiO₃, were missed by 0.4 to 0.6 J/m², and leave those figures nearly as they are. Only 16 of the listed crystals were compared, so the rest are unchecked, as are films of Sb, Bi and compounds.", "properties": {"work of adhesion": {"bar": "missed, with an error in a change of 0.73 J/m² where at most 0.45 was allowed, and 73% of signs right where 80% were needed", "least_change_taken_as_resolved": "0.8 J/m²"}}, "failed": {"a work of adhesion's change between two substrates": "an error in a change of 0.68 J/m², against a bar of 0.45 and 0.60 for predicting no change"}}, "work_of_adhesion_J_per_m2": 0.5, "work_to_part_J_per_m2": 0.5, "work_to_part_before_sides_relax_J_per_m2": 0.56, "work_to_part_by_PET_MAD_J_per_m2": 0.3, "given_back_as_sides_relax_J_per_m2": {"film": 0.05, "ceramic": 0.02}, "contact_angle_degrees": 139, "metal_surface_energy_J_per_m2": 2.02, "ceramic_surface_energy_mean_of_both_faces_J_per_m2": 0.36, "first_layer_above_highest_ceramic_atom_angstrom": 2.62, "first_layer_to_nearest_ceramic_atom": {"Cu–K": {"least_angstrom": 3.0, "mean_angstrom": 3.6, "film_atoms": 9, "film_atoms_near_the_least": 3, "near_means_within_angstrom": 0.35}, "Cu–Cl": {"least_angstrom": 2.51, "mean_angstrom": 3.4, "film_atoms": 9, "film_atoms_near_the_least": 2, "near_means_within_angstrom": 0.35}}, "in_the_top_angstrom_of_a_cell_of_the_bare_face": "1 Cl and 1 K", "area_angstrom2": 55.0, "film_principal_strains": [0.011, -0.0469], "angle_as_laid_between_film_shortest_in_plane_bond_and_face_shortest_repeat_degrees": 35.3, "k_mesh": [4, 4, 1], "electron_barrier_with_HSE06_edges_eV": 2.41, "ceramic_HSE06_gap_on_its_mesh_eV": 6.6, "barrier_range_over_the_middle_atoms_eV": 0.6, "barrier_definition": "The bulk's HSE06 conduction edge, lined up on the electrostatic potential at the slab's middle atoms, less the slab's r²SCAN+rVV10 Fermi level. The range is the span of those atoms' line-ups. That span is between single sites of a thin, relaxed slab, and isn't the mean's error. In 173 test designs the innermost atoms alone moved the mean by at most about 0.25 eV.", "bulk_HSE06_and_r2SCAN_edges_seconds_on_16_CPUs": 6, "structure_relaxed_by_PET_MAD": {"cell_angstrom": [[4.409, 6.235, 0.0], [-4.409, 6.235, 0.0], [0.0, 0.0, 25.801]], "elements": ["K", "K", "Cl", "Cl", "K", "K", "Cl", "Cl", "K", "K", "Cl", "Cl", "K", "K", "Cl", "Cl", "Cu", "Cu", "Cu", "Cu", "Cu", "Cu", "Cu", "Cu", "Cu", "Cu", "Cu", "Cu", "Cu", "Cu", "Cu", "Cu", "Cu", "Cu", "Cu", "Cu", "Cu", "Cu", "Cu", "Cu", "Cu", "Cu", "Cu", "Cu", "Cu", "Cu", "Cu", "Cu", "Cu", "Cu", "Cu", "Cu"], "positions_angstrom": [[-2.206, 9.35, 5.544], [2.203, 9.35, 5.544], [-2.202, 6.231, 5.5], [2.207, 6.231, 5.5], [0.0, 0.0, 7.645], [-0.0, 6.235, 7.645], [-0.0, 3.118, 7.645], [-0.0, 9.353, 7.645], [2.19, 3.1, 9.939], [-2.217, 3.1, 10.0], [-2.206, 6.207, 9.873], [2.189, 6.229, 9.873], [-4.421, 6.197, 11.973], [-0.011, 6.201, 11.985], [0.058, 3.046, 12.256], [-0.116, 9.347, 12.254], [3.368, 6.835, 14.948], [4.835, 8.935, 14.673], [2.879, 10.356, 14.891], [0.93, 11.726, 14.95], [6.322, 11.058, 14.883], [4.353, 12.4, 15.016], [2.385, 13.738, 14.884], [1.423, 8.208, 14.891], [3.872, 15.86, 14.671], [3.612, 5.078, 16.671], [5.092, 7.249, 16.671], [3.144, 8.61, 16.652], [1.155, 9.954, 16.652], [6.556, 9.281, 16.591], [4.603, 10.623, 16.674], [2.632, 12.046, 16.717], [6.074, 12.754, 16.717], [4.104, 14.178, 16.673], [3.372, 6.858, 18.52], [4.842, 8.936, 18.52], [2.882, 10.322, 18.52], [0.923, 11.708, 18.52], [6.312, 11.015, 18.52], [4.352, 12.4, 18.52], [2.393, 13.786, 18.52], [1.413, 8.244, 18.52], [3.862, 15.864, 18.52], [3.617, 5.126, 20.301], [5.087, 7.204, 20.301], [3.127, 8.59, 20.301], [1.168, 9.976, 20.301], [6.557, 9.283, 20.301], [4.597, 10.668, 20.301], [2.638, 12.054, 20.301], [6.067, 12.747, 20.301], [4.107, 14.132, 20.301]]}, "structure_relaxed_by_DFT": {"cell_angstrom": [[4.409, 6.235, 0.0], [-4.409, 6.235, 0.0], [0.0, 0.0, 25.801]], "elements": ["K", "K", "Cl", "Cl", "K", "K", "Cl", "Cl", "K", "K", "Cl", "Cl", "K", "K", "Cl", "Cl", "Cu", "Cu", "Cu", "Cu", "Cu", "Cu", "Cu", "Cu", "Cu", "Cu", "Cu", "Cu", "Cu", "Cu", "Cu", "Cu", "Cu", "Cu", "Cu", "Cu", "Cu", "Cu", "Cu", "Cu", "Cu", "Cu", "Cu", "Cu", "Cu", "Cu", "Cu", "Cu", "Cu", "Cu", "Cu", "Cu"], "positions_angstrom": [[-2.206, 9.35, 5.544], [2.203, 9.35, 5.544], [-2.202, 6.231, 5.5], [2.207, 6.231, 5.5], [0.0, 0.0, 7.645], [0.0, 6.235, 7.645], [0.0, 3.118, 7.645], [0.0, 9.353, 7.645], [2.195, 3.1, 9.942], [-2.214, 3.1, 9.999], [-2.203, 6.208, 9.882], [2.197, 6.228, 9.881], [-4.413, 6.207, 11.973], [-0.003, 6.207, 11.984], [0.055, 3.064, 12.241], [-0.091, 9.342, 12.244], [3.371, 6.846, 14.929], [4.843, 8.948, 14.702], [2.875, 10.353, 14.872], [0.929, 11.724, 14.932], [6.326, 11.066, 14.873], [4.352, 12.4, 14.985], [2.384, 13.74, 14.873], [1.422, 8.212, 14.872], [3.867, 15.858, 14.703], [3.619, 5.091, 16.656], [5.09, 7.244, 16.655], [3.14, 8.614, 16.637], [1.158, 9.952, 16.638], [6.56, 9.285, 16.586], [4.607, 10.634, 16.655], [2.634, 12.045, 16.694], [6.072, 12.756, 16.693], [4.1, 14.168, 16.656], [3.374, 6.858, 18.498], [4.843, 8.937, 18.498], [2.884, 10.322, 18.498], [0.924, 11.708, 18.498], [6.313, 11.015, 18.498], [4.353, 12.401, 18.498], [2.394, 13.786, 18.498], [1.414, 8.244, 18.498], [3.864, 15.864, 18.498], [3.619, 5.126, 20.278], [5.088, 7.204, 20.278], [3.129, 8.59, 20.278], [1.169, 9.976, 20.278], [6.558, 9.283, 20.278], [4.598, 10.668, 20.278], [2.639, 12.054, 20.278], [6.068, 12.747, 20.278], [4.108, 14.132, 20.278]]}, "run_times": ["search of a film's placings with PET-MAD (52 atoms): 53 s on 16 vCPUs (AMD EPYC).", "r²SCAN+rVV10 relaxation of a slab, 5 runs (16 to 52 atoms): 17 to 215 s each on 16 vCPUs (AMD EPYC).", "r²SCAN+rVV10 levels of a slab (52 atoms): 49 s on 16 vCPUs (AMD EPYC)."]}